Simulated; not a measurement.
{"conductor": "Ir (fcc)", "boundary": "Σ9 (221)[1-10] symmetric tilt boundary", "disorientation_deg": 38.9, "guest": "W", "series": ["The resistance that guests add to the Σ9 (221)[1-10] symmetric tilt boundary of Ir (fcc)", "The resistance that W adds to conductors' grain boundaries"], "method": "Landauer transmission at zero bias between two semi-infinite perfect crystals, from plane-wave PAW DFT in our DFT code, in r²SCAN, PBEsol, LAK (the meta-GGA of Lebeda, Aschebrock and Kümmel) and PBEsol+SOC (with spin–orbit coupling), all on one structure. The junction's potential comes from a slab of 76 atoms, with about 15 Å or more of each crystal, k-points that span 38 Å or more, a Gaussian smearing of 0.1 eV and no search for lower electronic states. Each crystal's potential comes from a bulk run of its own. The plane waves fade out smoothly around 570 eV in r²SCAN, 330 eV in PBEsol, 570 eV in LAK and 330 eV in PBEsol+SOC. The conductance per area, G, is averaged over the electrons' energies at 300 K, with the atoms at rest, and is summed over 860 inequivalent k-points in r²SCAN, which the program refined. With G₁ and G₂ the perfect crystals' ballistic conductances, the specific resistance is 1/G − (1/G₁ + 1/G₂)/2, a formula that takes the arriving electrons' directions to be randomised. 1 fΩ m² is 10⁻¹⁵ Ω m². Those sizes and methods are of the cell with 4.51 guests per nm². The clean boundary has the same cutoffs, in its own repeat.", "structure_found_by": "The clean boundary is flat, ordered and at 0 K. 1,811 trials on interatomic potentials, ranked by the learned potential PET-MAD, proposed its forms. r²SCAN relaxed the best in a periodic bicrystal, whose boundaries are about 12 Å apart, and this is the lowest that ended soundly, or the simplest that ties with it. It was then set between two perfect crystals at r²SCAN's lattice, which were held at the offset of that bicrystal's grains, and r²SCAN relaxed the 20 Å between them again, in a slab with about 7 Å or more of each. At 1.13 guests per nm², a learned potential proposed the guest's sites, r²SCAN relaxed 6 of them, and the lowest sound one was taken. Each denser cell starts from that site in a smaller repeat, with no new search, so it needn't be the lowest form at its coverage, and whether it would form wasn't calculated. Every cell was relaxed as a bicrystal with guests at one of its two boundaries, whose grains could part and slide, and then between perfect crystals as the clean one was. The guests are an ordered array, and not a random one. The dilute guest had no moment over 0.1 μB, so no cell has spin.", "tests": "On 15 ordered grain boundaries in 11 conductors, 25 Å of each crystal in the slab changed the resistance by at most 0.5%. Relaxing a region about 10 Å thicker around each of those boundaries changed its resistance by at most 2%. As a second code, SIESTA with TBtrans repeated 200 of our smaller ordered boundaries in PBEsol, on the same structures and by the same formula. Of those, 95 had a guest, and 183 were drawn at random. It gave no result on 2 more. Our DFT code's whole resistance differed from SIESTA's by a median 1.3%, and by at most 20%. In seven null tests, in which the guest was the host's own atom in a shaken supercell, the resistance came within 1.5% of the clean boundary's, and our margin for a real change is twice that. Without the refined run, what the guests add in the main method moved by a median 0.2% of the clean boundary's resistance, and by at most 3%, in 51 cells of 19 cases. A null test at copper's coherent twin was then 3.6% off, so without that run the margin is 7% at a boundary that reflects under a tenth.", "lab_check": "We found no usable measurement of what a known amount of an impurity adds to a boundary's resistance. On elemental metals' clean boundaries this method missed its lab check, as in earlier studies, since real polycrystals resisted up to several times as much.", "the_dilute_site": {"about": "In r²SCAN, PBEsol and RPBE, on r²SCAN's structures, scaled to each method's lattice, at a fixed length and at 0 K. A negative energy favours the boundary over the guest's lowest site in the bulk. In 20 tests, twice the area moved such an energy by about 0.04 eV on average (3 to 6% of the mean size), and by 0.2 eV at most. The lab check above isn't of these energies.", "sort": "in place of Ir", "distance_from_the_boundary's_plane_A": 3.61, "segregation_energy_eV": {"r²SCAN": -0.2, "PBEsol": -0.2, "RPBE": -0.19}}, "by_coverage": [{"guests_per_nm2": 1.13, "guests'_spacing_along_their_rows_and_between_those_A": [9.8, 9.0], "doubts": ["Some of these results are doubtful; see the notes after them."], "results": {"r²SCAN": {"specific_resistance_fOhm_m2": 0.686, "conductance_per_fOhm_m2": 0.835, "perfect_crystal's_ballistic_conductance_per_fOhm_m2": 1.96, "percent_of_channels_reflected": 57.3, "program's_estimate_of_the_k_sum's_error_in_the_conductance_percent": 0.9}, "PBEsol": {"specific_resistance_fOhm_m2": 0.66, "conductance_per_fOhm_m2": 0.8573, "perfect_crystal's_ballistic_conductance_per_fOhm_m2": 1.98, "percent_of_channels_reflected": 56.6, "program's_estimate_of_the_k_sum's_error_in_the_conductance_percent": 0.9}, "LAK": {"specific_resistance_fOhm_m2": 0.732, "conductance_per_fOhm_m2": 0.7989, "perfect_crystal's_ballistic_conductance_per_fOhm_m2": 1.92, "percent_of_channels_reflected": 58.5, "program's_estimate_of_the_k_sum's_error_in_the_conductance_percent": 0.8}, "PBEsol+SOC": {"specific_resistance_fOhm_m2": 0.726, "conductance_per_fOhm_m2": 0.7935, "perfect_crystal's_ballistic_conductance_per_fOhm_m2": 1.87, "percent_of_channels_reflected": 57.6, "program's_estimate_of_the_k_sum's_error_in_the_conductance_percent": 1.0}}, "clean_boundary's_specific_resistance_fOhm_m2": {"r²SCAN": 0.634, "PBEsol": 0.61, "LAK": 0.674, "PBEsol+SOC": 0.672}, "added_resistance_fOhm_m2": {"r²SCAN": 0.052, "PBEsol": 0.05, "LAK": 0.058, "PBEsol+SOC": 0.055}, "added_as_percent_of_the_clean": {"r²SCAN": 8, "PBEsol": 8, "LAK": 9, "PBEsol+SOC": 8}, "agreement": "All 4 methods with a value have it raise the resistance, by 8% to 9%.", "in_r²SCAN": {"guest's_neighbours_within_1.25_times_its_shortest_bonds_A": {"Ir": [2.64, 2.69, 2.69, 2.7, 2.7, 2.71, 2.71, 2.71, 2.71, 2.75, 2.75, 2.75]}, "widening_over_the_clean_boundary_A": 0.0, "grains'_slide_from_the_start_A": 0.01, "largest_change_in_a_distance_under_3.5_A_from_the_start_A": 0.01, "guest's_Bader_charge_e": 1.4}, "notes_on_the_results": {"doubts": ["In r²SCAN and PBEsol and LAK and PBEsol+SOC this cell or the clean one lacks the second, refined self-consistent run, so their difference is less sure."]}}, {"guests_per_nm2": 2.25, "guests'_spacing_along_their_rows_and_between_those_A": [5.4, 8.2], "doubts": ["Some of these results are doubtful; see the notes after them."], "results": {"r²SCAN": {"specific_resistance_fOhm_m2": 0.757, "conductance_per_fOhm_m2": 0.7888, "perfect_crystal's_ballistic_conductance_per_fOhm_m2": 1.96, "percent_of_channels_reflected": 59.7, "program's_estimate_of_the_k_sum's_error_in_the_conductance_percent": 0.9}, "PBEsol": {"specific_resistance_fOhm_m2": 0.729, "conductance_per_fOhm_m2": 0.81, "perfect_crystal's_ballistic_conductance_per_fOhm_m2": 1.98, "percent_of_channels_reflected": 59.0, "program's_estimate_of_the_k_sum's_error_in_the_conductance_percent": 0.8}, "LAK": {"specific_resistance_fOhm_m2": 0.807, "conductance_per_fOhm_m2": 0.7541, "perfect_crystal's_ballistic_conductance_per_fOhm_m2": 1.93, "percent_of_channels_reflected": 60.9, "program's_estimate_of_the_k_sum's_error_in_the_conductance_percent": 0.8}, "PBEsol+SOC": {"specific_resistance_fOhm_m2": 0.783, "conductance_per_fOhm_m2": 0.7589, "perfect_crystal's_ballistic_conductance_per_fOhm_m2": 1.87, "percent_of_channels_reflected": 59.5, "program's_estimate_of_the_k_sum's_error_in_the_conductance_percent": 0.8}}, "clean_boundary's_specific_resistance_fOhm_m2": {"r²SCAN": 0.634, "PBEsol": 0.61, "LAK": 0.674, "PBEsol+SOC": 0.672}, "added_resistance_fOhm_m2": {"r²SCAN": 0.123, "PBEsol": 0.119, "LAK": 0.133, "PBEsol+SOC": 0.112}, "added_as_percent_of_the_clean": {"r²SCAN": 19, "PBEsol": 19, "LAK": 20, "PBEsol+SOC": 17}, "agreement": "All 4 methods with a value have it raise the resistance, by 17% to 20%.", "in_r²SCAN": {"guest's_neighbours_within_1.25_times_its_shortest_bonds_A": {"Ir": [2.64, 2.69, 2.69, 2.71, 2.71, 2.71, 2.71, 2.72, 2.72, 2.75, 2.75, 2.75]}, "widening_over_the_clean_boundary_A": 0.01, "grains'_slide_from_the_start_A": 0.03, "largest_change_in_a_distance_under_3.5_A_from_the_start_A": 0.06, "guest's_Bader_charge_e": 1.39}, "notes_on_the_results": {"doubts": ["In r²SCAN and PBEsol and LAK and PBEsol+SOC this cell or the clean one lacks the second, refined self-consistent run, so their difference is less sure."]}}, {"guests_per_nm2": 4.51, "guests'_spacing_along_their_rows_and_between_those_A": [2.7, 8.2], "doubts": ["Some of these results are doubtful; see the notes after them."], "results": {"r²SCAN": {"specific_resistance_fOhm_m2": 0.891, "conductance_per_fOhm_m2": 0.7132, "perfect_crystal's_ballistic_conductance_per_fOhm_m2": 1.96, "percent_of_channels_reflected": 63.5, "program's_estimate_of_the_k_sum's_error_in_the_conductance_percent": 0.8}, "PBEsol": {"specific_resistance_fOhm_m2": 0.854, "conductance_per_fOhm_m2": 0.7354, "perfect_crystal's_ballistic_conductance_per_fOhm_m2": 1.98, "percent_of_channels_reflected": 62.8, "program's_estimate_of_the_k_sum's_error_in_the_conductance_percent": 0.8}, "LAK": {"specific_resistance_fOhm_m2": 0.951, "conductance_per_fOhm_m2": 0.6799, "perfect_crystal's_ballistic_conductance_per_fOhm_m2": 1.92, "percent_of_channels_reflected": 64.7, "program's_estimate_of_the_k_sum's_error_in_the_conductance_percent": 0.8}, "PBEsol+SOC": {"specific_resistance_fOhm_m2": 0.924, "conductance_per_fOhm_m2": 0.6859, "perfect_crystal's_ballistic_conductance_per_fOhm_m2": 1.87, "percent_of_channels_reflected": 63.4, "program's_estimate_of_the_k_sum's_error_in_the_conductance_percent": 0.9}}, "clean_boundary's_specific_resistance_fOhm_m2": {"r²SCAN": 0.634, "PBEsol": 0.61, "LAK": 0.674, "PBEsol+SOC": 0.672}, "added_resistance_fOhm_m2": {"r²SCAN": 0.256, "PBEsol": 0.244, "LAK": 0.277, "PBEsol+SOC": 0.252}, "added_as_percent_of_the_clean": {"r²SCAN": 40, "PBEsol": 40, "LAK": 41, "PBEsol+SOC": 38}, "agreement": "All 4 methods with a value have it raise the resistance, by 38% to 41%.", "in_r²SCAN": {"guest's_neighbours_within_1.25_times_its_shortest_bonds_A": {"Ir": [2.65, 2.7, 2.7, 2.71, 2.71, 2.72, 2.72, 2.74, 2.74, 2.75], "W": [2.72, 2.72]}, "widening_over_the_clean_boundary_A": 0.02, "grains'_slide_from_the_start_A": 0.06, "largest_change_in_a_distance_under_3.5_A_from_the_start_A": 0.04, "guest's_Bader_charge_e": 1.2}, "notes_on_the_results": {"doubts": ["In r²SCAN and PBEsol and LAK and PBEsol+SOC this cell or the clean one lacks the second, refined self-consistent run, so their difference is less sure."]}}], "the_boundary": {"about": "In r²SCAN, for the clean boundary in the periodic bicrystal. A bond joins atoms within 3.28 Å. An atom is disturbed if its neighbours lie, as a root mean square, over a tenth of the shortest bond from their places in either grain.", "lattice_constants_A": [3.845, 3.845, 3.845], "energy_J_m2": 1.286, "excess_volume_A3_per_A2": 0.3, "repeat's_area_A2": 22.2, "the_boundary's_plane_is": "a glide plane", "disturbed_atoms_per_nm2": 36.1, "net_bonds_missing_per_nm2": 27.1, "shortest_distances_A": {"bicrystal": {"Ir–Ir": 2.56}, "bulk": {"Ir–Ir": 2.72}}}, "structure_at_4.51_guests_per_nm2": {"guest's_place_among_the_atoms_between_counted_from_0": 9, "repeat_in_the_plane_A": [[2.7188, 0.0, 0.0], [0.0, 8.1564, 0.0]], "lower_crystal": {"fills_the_heights_below_A": 2.725, "vectors_A": [[-2.7188, 0.0, 0.0], [0.0, -8.1564, 0.0], [1.3594, 2.2657, 0.6408]], "atoms_A": [["Ir", 0.68, 2.022, 6.249]]}, "atoms_between_A": [["Ir", 2.039, 7.003, 3.044], ["Ir", 0.679, 1.121, 3.673], ["Ir", 2.039, 3.392, 4.335], ["Ir", 0.679, 5.676, 4.956], ["Ir", 2.039, 7.928, 5.618], ["Ir", 0.679, 2.046, 6.273], ["Ir", 2.038, 4.271, 6.924], ["Ir", 0.679, 6.534, 7.521], ["Ir", 2.038, 0.701, 8.189], ["W", 0.679, 2.925, 8.883], ["Ir", 2.038, 5.204, 9.427], ["Ir", 0.679, 7.494, 10.092], ["Ir", 2.038, 1.519, 10.781], ["Ir", 0.678, 3.898, 11.348], ["Ir", 2.038, 6.097, 11.955], ["Ir", 0.679, 2.034, 13.056], ["Ir", 2.038, 8.009, 13.668], ["Ir", 0.679, 5.682, 14.232], ["Ir", 2.038, 3.46, 14.906], ["Ir", 0.679, 1.189, 15.557], ["Ir", 2.038, 7.077, 16.192], ["Ir", 0.679, 4.82, 16.812], ["Ir", 2.038, 2.556, 17.463], ["Ir", 0.678, 0.277, 18.108], ["Ir", 2.038, 6.179, 18.738], ["Ir", 0.678, 3.918, 19.39], ["Ir", 2.038, 1.648, 20.008], ["Ir", 0.678, 7.534, 20.67], ["Ir", 2.038, 5.267, 21.307], ["Ir", 0.678, 2.994, 21.948]], "upper_crystal": {"fills_the_heights_above_A": 22.264, "vectors_A": [[2.7188, 0.0, 0.0], [0.0, 8.1564, 0.0], [-1.3594, -2.2657, 0.6408]], "atoms_A": [["Ir", 2.037, 6.171, 18.74]]}}, "run_times": ["r²SCAN relaxation between two leads, in our DFT code (52 atoms): 10 s on one H200.", "r²SCAN relaxation of a bicrystal and its third vector, in our DFT code, 4 runs (76 to 152 atoms): 44 to 461 s each on 32 vCPUs (AMD EPYC, AMD EPYC 9755, Intel Xeon).", "r²SCAN relaxation between two leads, in our DFT code (208 atoms): 39 s on one H100.", "r²SCAN transmission in our DFT code, 4 runs (76 to 304 atoms): 50 to 554 s each on one H100.", "PBEsol transmission in our DFT code, 2 runs (76 to 304 atoms): 64 to 483 s each on one H100.", "LAK transmission in our DFT code, 4 runs (76 to 304 atoms): 53 to 546 s each on one H100.", "PBEsol+SOC transmission in our DFT code, 4 runs (76 to 304 atoms): 120 to 2,792 s each on one H100.", "PBEsol transmission in our DFT code, 2 runs (76 to 152 atoms): 538 to 1,485 s each on 32 vCPUs (AMD EPYC, AMD EPYC 9755).", "r²SCAN relaxation between two leads, in our DFT code, 2 runs (52 to 104 atoms): 71 to 394 s each on 32 vCPUs (AMD EPYC, AMD EPYC 9755).", "r²SCAN relaxation of a bicrystal and its third vector, in our DFT code, 2 runs (38 atoms): 33 to 146 s each on 16 vCPUs (Intel Xeon)."]}